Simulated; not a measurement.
{"formula": "CuAs2O4", "space_group": "P4_2/mbc", "property": "the optical frequencies, with the atoms that move in each", "method": {"name": "lattice dynamics at Γ, starting from the crystal as relaxed in rev-vdW-DF2", "program": "VASP 6.6.1", "run_in": "rev-vdW-DF2", "as_run": ["VASP calculated the vibrations at Γ from displacements in rev-vdW-DF2, for the relaxed crystal, in its magnetic order."], "in_general": "The harmonic frequencies at the zone centre of the primitive cell are calculated in the ground state's own method and magnetic order, for a metal or an insulator. They leave out the longitudinal shift, anharmonicity and the rest of the zone, so they can't show that a crystal is stable. Against 15 or more crystals' measurements, r²SCAN's and HSE06's highest frequency was typically 2 or 3% off, more if soft. Our DFT code gives the force constants, or VASP the forces on displaced atoms, from which our own scripts take them. The scripts impose the crystal's symmetry and the acoustic sum rule, and find the modes."}, "notes": ["VASP calculated the vibrations at Γ from displacements in rev-vdW-DF2, for the relaxed crystal, in its magnetic order."], "caution": "Some of these results are doubtful; see the notes after them.", "structure": {"cell": {"a": 8.693, "c": 5.601}, "sites": [["Cu", "4d", 0, 0.5, 0.25], ["As", "8h", 0.1584, 0.2027, 0], ["O", "8g", 0.2032, 0.7032, 0.25], ["O", "8h", 0.1254, 0.4061, 0]], "relaxed_in": "rev-vdW-DF2", "starting_structure": "a measured one from the Crystallography Open Database"}, "values": {"lowest_optical_vibration_at_Γ_in_cm⁻¹": 17, "highest_vibration_at_Γ_without_the_longitudinal_shift_in_cm⁻¹": 731}, "notes_on_the_results": {"notes": ["Optical vibrations at Γ in cm⁻¹, each with the element that has the largest share of its kinetic energy: 17 (74% O), 26 (71% As), 37 (×2, 57% As), 61 (×2, 50% As), 61 (72% As), 62 (67% As), 70 (64% O), 79 (×2, 44% As), 100 (×2, 55% Cu), 105 (×2, 62% O), 107 (70% As), 125 (75% As), 127 (×2, 53% O), 129 (74% As), 130 (72% As), 151 (47% O), 158 (51% O), 164 (×2, 63% As), 176 (×2, 62% Cu), 178 (55% As), 192 (64% As), 208 (58% O), 220 (58% O), 232 (×2, 44% O), 234 (72% As), 246 (80% As), 249 (×2, 54% O), 255 (×2, 56% As), 281 (58% O), 302 (51% O), 354 (×2, 83% O), 356 (58% O), 374 (×2, 98% O), 380 (64% O), 390 (×2, 45% O), 401 (47% O), 404 (72% O), 414 (53% O), 420 (×2, 75% O), 434 (81% O), 441 (86% O), 444 (×2, 86% O), 444 (85% O), 464 (81% O), 472 (×2, 77% O), 482 (77% O), 483 (77% O), 499 (82% O), 521 (99% O), 532 (×2, 93% O), 537 (100% O), 545 (×2, 89% O), 573 (90% O), 592 (92% O), 650 (×2, 89% O), 701 (×2, 90% O), 702 (91% O), 703 (90% O), 717 (89% O), 731 (90% O). In a polar crystal these are the transverse frequencies.", "The lowest frequency is too near zero to tell whether the crystal would distort, since for such a vibration a real one under 20 cm⁻¹ can't be told from an imaginary one.", "Each element's frequency in cm⁻¹, if one of its atoms moved in every primitive cell, all in step, with the other atoms held, as a root mean square over sites and directions: Cu 237, As 263 and O 442. The root mean square of all the frequencies at Γ, with the three acoustic ones as zero, is 373 cm⁻¹."], "on_the_method": {"caveats": ["The lowest frequency is too near zero to tell whether the crystal would distort, since for such a vibration a real one under 20 cm⁻¹ can't be told from an imaginary one."]}}, "run_times": {"this_calculation": ["VASP, rev-vdW-DF2 forces in one displaced cell for Γ phonons, 16 runs (28 atoms, 54 k-points, spin-polarised): 12 to 26 min each on 16 vCPUs, summing to 5.2 h."]}}